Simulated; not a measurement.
{"material": "A free film of wurtzite (P6₃mc) AlN with (10-10) faces, 4 layers of cations thick, at its crystal's own lattice, bare", "series": ["A free film of wurtzite (P6₃mc) AlN with (10-10) faces, at its crystal's own lattice, bare. What changes is the thickness.", "A free film of a compound in the phase wurtzite (P6₃mc) with (10-10) faces, 4 layers of cations thick, at its crystal's own lattice, bare. What changes is the compound."], "method": "Plane-wave PAW DFT in VASP 6.6.1, with static nuclei and a 600 eV cutoff, on a neutral periodic film of Al8N8 with 14 Å of vacuum and a dipole correction. It was cut from the crystal's r²SCAN+rVV10 structure (indexed on a cell of 3.102, 3.102 and 4.970 Å at 90.0°, 90.0° and 120.0°), with a face of 3.102 × 4.970 Å at 90.0°. Energies are on a 4×2 k-mesh that is shifted off Γ. Levels are on a 4×4 one with Γ, which can miss a band's edge, and so are HSE06's energies, as differences from r²SCAN+rVV10's. One-shot HSE06 is HSE06's energy and levels on r²SCAN+rVV10's orbitals, without self-consistency. There is no vibrational energy, substrate or electrode. The learned potential PET-MAD, with an electrostatic term of ours, relaxed 231 arrangements of a face on 2 cuts of the crystal, with the inside held, and then 26 whole films. It also relaxed 3 starts made from the forms that like films take at another thickness or strain, in a smaller cell or in a like compound. With steps from PET-MAD, r²SCAN+rVV10 relaxed 1 structure. No larger cell was searched, and no other phase unless this film or a like one fell into it. Every atom was free, with no symmetry. The other functionals' values are single points on that structure and on its crystal's. By our own marks, a film keeps its phase if at most a twentieth of its middle layers' bonds break, as few are new, and as vectors they lie within 0.28 Å of the crystal's on average. A bond that moves by over 1.2 Å counts as broken.", "known_errors": ["r²SCAN+rVV10's bare surface energies, as means over Wulff shapes, against 17 measured on oxides, nearly all by calorimetry on powders: 28% off on average (our mark is 25%), and 7 are too large in size; the changes between them are 79% off (mark 50%), and 37 of 49 go the right way. This missed our marks. The measurements disagree too: monoclinic ZrO2 has 3.45 J/m² by its heat of solution (Radha et al., 2009), and 1.93 by that of adsorbing water (Drazin and Castro, 2015).", "r²SCAN+rVV10's shifts of the outer atoms, against 18 from diffraction on TiO2, Al2O3, MgO and ZnO: 64% off on average (our mark is 40%), and 12 are too large in size; 16 of 18 have the right sign. This missed our marks.", "The crystals' ionisation energies in HSE06, one-shot or self-consistent, against 9 from photoemission on oxides and GaN: 7% off on average (our mark is 10%), and 3 are too large in size; the changes between them are 71% off (mark 50%), and 24 of 27 go the right way. This missed our marks.", "A search with twice the effort, from another seed, found a lower form, by over 0.02 J/m², in 0 of 40 bare films that keep their phase. The largest gain was 0.00 J/m², or 0% of their mean surface energy.", "The records give the forms so found, but a film with no such start may have missed as much.", "In PBEsol, Quantum ESPRESSO's energies for each area differ from VASP's by 1.1% on average, in 82 of our bare films.", "On average over the 39 of our bare AlN films that had both, one-shot HSE06 differs from self-consistent HSE06 by 0.2% in the energy for each area, +0.12 eV (+1.9%) in the ionisation energy and +0.01 eV (+0.3%) in the gap."], "thickness_at_the_crystal's_density_nm": 1.07, "r²SCAN+rVV10_phase": "Of the 24 bonds that its middle has as cut, it has broken 0, and it has made 0 new. As vectors they lie 0.09 Å from the crystal's. The coordination there is 4.0. So it keeps its phase.", "energies": {"about": "The film's energy over that of its crystal, for the area of its two faces, so it's their mean.", "surface_energy_J_per_m2": {"r²SCAN+rVV10": 2.638, "r²SCAN": 2.445, "PBEsol": 2.352, "LDA": 2.461, "one-shot HSE06": 2.362, "HSE06": 2.356, "spread_as_percent_of_the_main_value": 11}, "the_compound's_usual_phase": "wurtzite (P6₃mc)", "the_film's_energy_over_that_phase's_crystal_meV_per_cation": {"r²SCAN+rVV10": 634.4, "r²SCAN": 588.1, "PBEsol": 565.7, "LDA": 591.9, "one-shot HSE06": 568.0, "HSE06": 566.6}}, "r²SCAN+rVV10_stress": {"about": "The film's stress beyond its crystal's, as the mean of its two faces. It's positive where a face would shrink, and x is along the cell's first axis.", "surface_stress_N_per_m": {"xx": -2.79, "yy": -1.08, "xy": 0.0}}, "r²SCAN+rVV10_polarisation": {"cations'_mean_shift_against_the_anions_along_x_y_and_the_normal_A": {"in_the_crystal": [0.0, 0.588, 0.0], "in_the_film's_middle": [0.0, 0.595, 0.0]}, "about_that_shift": "The film's is the crystal's, plus the mean change in each middle cation's offset from the centre of the 5 anions that are its nearest in the unstrained crystal.", "that_shift_in_the_middle_along_the_crystal's_as_percent_of_it": 101}, "levels_eV": {"the_top's_vacuum_over_the_bottom's": {"r²SCAN+rVV10": 0.01, "r²SCAN": 0.01, "PBEsol": 0.01, "LDA": 0.01, "HSE06": 0.01}, "about_the_edges": "Against the vacuum beside each face. The film's own edges are its last filled and first empty levels, wherever in the film they lie. The crystal's edges are those of the bulk, placed by the mean potential at the middle layers' cations, so they leave out surface states and confinement.", "the_film's_own_edges": {"r²SCAN+rVV10": {"top": {"ionisation_energy": 5.85, "electron_affinity": 2.73}, "bottom": {"ionisation_energy": 5.84, "electron_affinity": 2.72}, "gap": 3.12}, "one-shot HSE06": {"top": {"ionisation_energy": 6.47, "electron_affinity": 2.58}, "bottom": {"ionisation_energy": 6.46, "electron_affinity": 2.57}, "gap": 3.89}, "HSE06": {"top": {"ionisation_energy": 6.34, "electron_affinity": 2.45}, "bottom": {"ionisation_energy": 6.33, "electron_affinity": 2.44}, "gap": 3.88}}, "the_crystal's_edges": {"r²SCAN+rVV10": {"top": {"ionisation_energy": 6.3, "electron_affinity": 1.38}, "bottom": {"ionisation_energy": 6.29, "electron_affinity": 1.37}, "gap": 4.92}, "one-shot HSE06": {"top": {"ionisation_energy": 6.86, "electron_affinity": 1.26}, "bottom": {"ionisation_energy": 6.85, "electron_affinity": 1.25}, "gap": 5.6}, "HSE06": {"top": {"ionisation_energy": 6.72, "electron_affinity": 1.08}, "bottom": {"ionisation_energy": 6.71, "electron_affinity": 1.07}, "gap": 5.64}}}, "r²SCAN+rVV10_structure": {"about": "Coordinations are Hoppe's effective ones, with their weighted bond lengths. An anion's charge is Bader's, with its hydrogens'. A face's anions are those down to 1.2 Å under its outer layer of cations.", "space_group_within_0.05_A": "Pmc2_1", "its_cut_leaves_two_like_faces": true, "the_crystal": {"coordination": 4.0, "bond_A": 1.888, "bader_charge_e": 2.42, "anions": ["2 N on 4 cations at 1.89 Å, -2.42 e"]}, "layers_of_cations_from_the_top": {"coordination": [3.4, 4.0, 4.0, 3.4], "bond_A": [1.84, 1.887, 1.887, 1.84], "bader_charge_e": [2.38, 2.41, 2.41, 2.38]}, "spacings_between_them_A": [2.611, 2.664, 2.611], "their_changes_from_the_crystal's_percent": [-2.8, -0.8, -2.8], "each_face's_anions_and_any_foreign_ones_inside": {"top": ["1 N on 3 cations at 1.80 Å, -2.33 e", "1 N on 4 cations at 1.88 Å, -2.43 e"], "bottom": ["1 N on 3 cations at 1.80 Å, -2.33 e", "1 N on 4 cations at 1.88 Å, -2.43 e"]}, "cell_A": [[3.102, 0.0, 0.0], [0.0, 4.97, 0.0], [0.0, 0.0, 22.9]], "fractional_positions": {"N": "0.9971 0.9059 0.6934; 0.4971 0.4048 0.6565; 0.4971 0.9105 0.5781; 0.9971 0.4096 0.5390; 0.9971 0.9097 0.4610; 0.4971 0.4104 0.4219; 0.4971 0.9048 0.3434; 0.9971 0.4059 0.3066", "Al": "0.9972 0.5539 0.6844; 0.4971 0.0231 0.6600; 0.4971 0.5311 0.5763; 0.9971 0.0273 0.5400; 0.9971 0.5273 0.4600; 0.4971 0.0310 0.4237; 0.4971 0.5231 0.3400; 0.9971 0.0538 0.3156"}}, "run_times": ["a crystal's r²SCAN+rVV10 relaxation in VASP, with steps from PET-MAD (4 atoms): 162 s on 8 vCPUs (AMD EPYC).", "a search of the faces with the learned potential PET-MAD, 3 runs (16 atoms): 65 to 80 s each on 16 vCPUs (AMD EPYC, Intel Xeon).", "a film's r²SCAN+rVV10 relaxation in VASP, with steps from PET-MAD (16 atoms): 223 s on 8 vCPUs (AMD EPYC).", "relaxations with the learned potential PET-MAD, 2 runs (16 atoms): 19 to 32 s each on 8 vCPUs (AMD EPYC).", "a film's single points in VASP, in r²SCAN+rVV10, r²SCAN, PBEsol and the LDA, with Bader's charges by critic2 (16 atoms): 319 s on 8 vCPUs (AMD EPYC).", "a film's one-shot HSE06 single point in VASP, after one in r²SCAN+rVV10 (16 atoms): 123 s on 16 vCPUs (Intel Xeon).", "a film's HSE06 single point in VASP, after one in r²SCAN+rVV10 (16 atoms): 465 s on 16 vCPUs (AMD EPYC).", "a crystal's single points in VASP, in r²SCAN+rVV10, r²SCAN, PBEsol and the LDA, with Bader's charges by critic2, 2 runs (4 atoms): 93 to 229 s each on 8 vCPUs (AMD EPYC).", "a crystal's one-shot HSE06 single point in VASP, after one in r²SCAN+rVV10, 2 runs (4 atoms): 56 to 73 s each on 8 vCPUs (AMD EPYC).", "a crystal's HSE06 single point in VASP, after one in r²SCAN+rVV10, 2 runs (4 atoms): 214 to 232 s each on 16 vCPUs (AMD EPYC)."]}